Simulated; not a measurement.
{"formula": "IOF3", "space_group": "P2_12_12_1", "property": "piezoelectric response", "method": {"name": "r²SCAN+rVV10, from the Berry phases and stresses of strained cells, the Born charges and the vibrations at Γ, at 0 K, with the response to a field in r²SCAN", "program": "dft", "known_error": "In our tests of r²SCAN on three crystals like wurtzite, d₃₃ was 2 to 20% from the measured one, and a soft crystal's coefficients, or those whose electrons' and atoms' parts largely cancel, can be much further off."}, "notes": ["The coefficients are the independent ones of one domain, in Voigt's notation, with x along a and y in the plane of a and b. e is for a held strain, and d for a free crystal. Both change sign in the inverted crystal.", "The values leave out spin–orbit coupling.", "The remaining notes are on the crystal's structure and ground state.", "The gap of a halide in r²SCAN+rVV10 is typically 25 to 35% too narrow, by our tests.", "With spin–orbit coupling a gap in r²SCAN+rVV10 is usually too narrow, so it needn't be nearer the real one than the gap without."], "caution": "The crystal's structure or ground state is in some doubt; see the notes after the results.", "values": {"largest_longitudinal_e_C_per_m2": 0.23, "largest_longitudinal_d_pC_per_N": 6.0, "largest_shear_d_pC_per_N": 12.8, "size_of_hydrostatic_d_pC_per_N": 0.0, "largest_longitudinal_g_mV_m_per_N": 85.7, "largest_thickness_coupling_k2_percent": 1.7, "largest_shear_thickness_coupling_k2_percent": 4.0, "largest_clamped_film_e31f_C_per_m2": 0.31, "largest_harvesting_figure_GPa": 1.0, "e_C_per_m2": {"e14": -0.31, "e25": -0.16, "e36": -0.12}, "d_pC_per_N": {"d14": -11.8, "d25": -12.8, "d36": -6.8}, "elastic_constants_GPa": {"C11": 25.0, "C12": 9.4, "C13": 11.2, "C22": 33.8, "C23": 16.6, "C33": 35.5, "C44": 26.1, "C55": 12.6, "C66": 18.4}}, "structure": {"cell": {"a": 4.954, "b": 5.37, "c": 11.132}, "sites": [["I", "4a", 0.1563, 0.0667, 0.0903], ["O", "4a", 0.1854, 0.6578, 0.5315], ["F", "4a", 0.0335, 0.2813, 0.2197], ["F", "4a", 0.038, 0.0081, 0.6839], ["F", "4a", 0.1787, 0.1222, 0.4611]], "relaxed_in": "r²SCAN+rVV10", "starting_structure": "a calculated one from the Materials Project"}, "ground_state": {"method": "r²SCAN+rVV10", "program": "dft", "energy_above_hull_meV_per_atom": 6, "magnetic_order": "none"}, "notes_on_the_results": {"notes": ["The longitudinal e is largest in size along (x, y, z) = (0.58, 0.58, 0.58), at −0.23 C/m². Of that, −0.07 comes from the electrons with the atoms held, and −0.16 from the atoms' shifts, to which the vibration at 549 cm⁻¹ (87% F and 12% I, by kinetic energy) gives −0.13.", "A plate's most nearly longitudinal thickness vibration has a coupling k² of up to 1.7%, with the plate's normal along (x, y, z) = (0.63, 0.57, 0.53). Along it, the static permittivity with the cell held is 8.1, and the stiffness against stretching is 43 GPa. A shear thickness vibration's k² is up to 4.0%, with the normal along (x, y, z) = (0.71, 0.71, 0.00). Its motion is along (x, y, z) = (0.00, 0.00, 1.00), with an e of 0.23 C/m² in size and a stiffness at zero field of 19.4 GPa. The static permittivity along that normal is 7.8.", "In a film that its substrate holds in the plane, the transverse coefficient e₃₁,f, which is the charge on its faces for a stretch in the plane, is up to 0.31 C/m² in size, with the film's normal along a. With that normal, e₃₁,f is −0.31 C/m² for a stretch along (x, y, z) = (0.00, 0.71, 0.71), against +0.31 for one across that. Of the −0.31, −0.03 comes from the electrons with the atoms held, and −0.28 from the atoms' shifts, to which the vibration at 549 cm⁻¹ (87% F and 12% I, by kinetic energy) gives −0.35. The harvesting figure e₃₁,f²/ε is up to 1.0 GPa, with the normal along a, where the film's relative permittivity is 10.4.", "In size, the largest longitudinal d is 6.0 pC/N, along (x, y, z) = (0.58, 0.58, 0.58). The largest voltage coefficient g of a plate with electrodes on its faces, which is d over the free crystal's permittivity, both along its normal, is 85.7 mV m/N, along (x, y, z) = (0.51, 0.65, 0.57). The largest shear coefficient of any cut is 12.8 pC/N in size, with the field along b, and the shear in the plane normal to the field. The crystal isn't polar, so an equal pressure on all sides gives no polarisation.", "The remaining notes are on the crystal's structure and ground state.", "Learned potentials relaxed some other structures of this formula and put them higher, and DFT didn't calculate them, so one may still be lower."]}, "run_times": {"this_property": ["r²SCAN+rVV10 finite-difference Γ-point phonons with their ground state (20 atoms, 32 k-points): 97 s on 16 vCPUs (AMD EPYC).", "r²SCAN DFPT permittivity and Born charges with their ground state (20 atoms, 32 k-points, further k-points of its own for the field's response): 19 s on 16 vCPUs (AMD EPYC).", "r²SCAN+rVV10 single point with Berry-phase polarisation (20 atoms, 75 k-points): 24 s on 4 vCPUs (AMD EPYC).", "r²SCAN+rVV10 single point with Berry-phase polarisation, 6 runs (20 atoms, 75 k-points): 8 to 14 s each on 16 vCPUs (AMD EPYC), summing to 63 s.", "Together these used 49 vCPU-minutes."]}}